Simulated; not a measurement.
{"formula": "Ca2LaMoO6", "space_group": "P2_1/c", "property": "effective masses", "method": {"name": "r²SCAN+U without spin–orbit coupling or phonons, as the bare bands' conductivity masses, averaged over each edge's carriers at 300 K", "program": "The DFT code and BoltzTraP2 26.3.1", "known_error": "We have no test on magnets, whose masses depend strongly on the functional and the U."}, "notes": ["A carrier's mass is the harmonic mean over directions.", "The distance to the next band is the least at one k-point, among the states within 0.1 eV of the edge.", "A density-of-states mass is that of one band with both spins which would hold as many carriers.", "The moments are held in their order, which a real crystal may have lost at 300 K. Another order, even of nearly the same energy, can halve or double a heavy mass.", "These masses can depend strongly on the U, and with the same U two codes differed by a quarter in one of our tests. Real carriers in such a crystal may hop as small polarons, which are left out.", "Coordinates of k are in the reciprocal axes of the conventional cell.", "The remaining notes are on the crystal's structure and ground state.", "The gap in r²SCAN+U may be too narrow, but a U on Mo or W can also open a gap in a crystal that is really a metal.", "r²SCAN+U can choose the wrong magnetic order, or give one to a crystal that really has none.", "A U can give moments to a compound with one d electron that really has none, as it does the metal SrVO₃, and VO₂, whose ions really pair."], "caution": "The crystal's structure or ground state is in some doubt; see the notes after the results.", "structure": {"cell": {"a": 5.608, "b": 5.981, "c": 9.964, "beta": 124.37}, "sites": [["Ca", "4e", 0.2283, 0.0523, 0.7379], ["La", "2a", 0, 0, 0], ["Mo", "2d", 0.5, 0, 0.5], ["O", "4e", 0.1694, 0.1598, 0.4566], ["O", "4e", 0.2492, 0.7197, 0.4149], ["O", "4e", 0.3999, 0.0769, 0.2755]], "relaxed_in": "r²SCAN+U (U = 2.7 eV on Mo)", "starting_structure": "a guess, made by putting other elements into a known structure and scaling its cell"}, "values": {"electron_mass_mₑ": 1.3, "electron_masses_by_direction_mₑ": {"along b": 0.96, "along a": 0.98, "normal to the ab plane": 4.0}, "electron_density_of_states_mass_mₑ": 0.9, "effective_density_of_conduction_states_at_300_K_per_cm3": 2.1e+19, "conduction_bottom_at": "Γ", "distance_to_the_next_conduction_band_of_its_spin_eV": 0.05, "distance_to_the_conduction_bottom_of_the_other_spin_eV": 0.56, "hole_mass_mₑ": 2.7, "hole_masses_by_direction_mₑ": {"at 13° from c": 2.2, "along b": 2.3, "at 13° from the normal to the bc plane": 4.8}, "hole_density_of_states_mass_mₑ": 1.7, "effective_density_of_valence_states_at_300_K_per_cm3": 5.8e+19, "valence_top_at": "zone-boundary point k = (0.5, 0, −1)", "distance_to_the_next_valence_band_of_its_spin_eV": 0.06, "distance_to_the_valence_top_of_the_other_spin_eV": 1.6}, "ground_state": {"method": "r²SCAN+U", "program": "dft", "energy_above_hull_meV_per_atom": 85, "magnetic_order": "ferromagnetic", "kind_of_order_is_decided_in_this_method": false}, "notes_on_the_results": {"notes": ["The remaining notes are on the crystal's structure and ground state.", "The crystal's relaxation moved far from the starting structure.", "The magnetic order is undecided, since the lowest states are too close to rank with confidence.", "The gap depends on the order: in r²SCAN+U and on the same k-points, another state, with opposed spins and no net moment, has a gap that is 0.37 eV wider."]}, "run_times": {"this_property": ["r²SCAN+U single point with band energies, 5 runs (20 atoms, 160 k-points, spin-polarised): from 31 s (bands at 63 k-points) to 76 s (bands at 320 k-points) on 16 vCPUs (AMD EPYC), summing to 5.3 min.", "BoltzTraP2, band interpolation and Boltzmann transport (20 atoms, 6 bands, 582 irreducible k-points): 5 s on 4 vCPUs (Intel Xeon).", "Together these used 85 vCPU-minutes."]}}